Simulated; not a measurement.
{"formula": "K4Ru(NO2)6", "space_group": "R-3", "property": "phonon spectrum", "method": {"name": "harmonic phonons by finite displacements in r²SCAN", "program": "The DFT code for the forces and phonopy 4.13 for the interpolation, with our own scripts for the force constants and sums", "known_error": "In our tests of r²SCAN on insulators without moments, the highest optical frequency at Γ, without any longitudinal shift, was typically 1.3% from the measured one (91 crystals) and the entropy at 298 K 1.2% (62), with nine in ten within about 6 and 4%, but one soft polar mode was 30% too low."}, "notes": ["The force constants are from frozen waves at 4 distinct wavevectors, on a superlattice that is at least 14 Å across.", "The LO–TO splitting is from Born charges and ε∞ found by perturbation theory with r²SCAN.", "The sums over the modes are given whether or not the crystal survives to each temperature, and leave out anharmonicity and thermal expansion.", "An instability between the calculated wavevectors could be missed, as could a weak one to a uniform strain.", "The Debye temperature is that of a Debye spectrum with the same mean frequency, and can lie far from the usual one, which rests on the sound waves.", "The dispersion's lines are in the reciprocal axes of the conventional cell, and run from Γ up to the wave that doubles the primitive cell. A point with * is interpolated, which is least sure for the lowest branches, and can make a real mode imaginary. At ζ = 0 the longitudinal modes have their shift for that direction.", "Wavevectors q are in the reciprocal axes of the conventional cell.", "The remaining notes are on the crystal's structure and ground state.", "The gap in r²SCAN is typically 20 to 30% too narrow, by our tests."], "structure": {"cell": {"a": 7.41, "c": 22.289}, "sites": [["K", "6c", 0, 0, 0.1908], ["K", "6c", 0, 0, 0.38], ["Ru", "3a", 0, 0, 0], ["N", "18f", 0.0764, 0.5436, 0.6123], ["O", "18f", 0.0272, 0.7623, 0.7139], ["O", "18f", 0.0218, 0.7501, 0.9028]], "relaxed_in": "r²SCAN", "starting_structure": "a measured one from the Crystallography Open Database"}, "values": {"has_imaginary_modes": false, "highest_frequency_cm-1": 1402, "optical_frequencies_at_gamma_cm-1": [70, 70, 76, 83, 83, 101, 101, 101, 105, 111, 111, 114, 114, 115, 124, 124, 131, 131, 135, 148, 151, 151, 155, 164, 164, 164, 164, 174, 178, 184, 263, 263, 275, 295, 295, 297, 306, 306, 321, 385, 402, 402, 538, 538, 546, 696, 696, 698, 828, 828, 830, 832, 832, 840, 1281, 1281, 1295, 1301, 1301, 1331, 1340, 1343, 1343, 1345, 1345, 1402], "frequencies_at_zone_boundary_cm-1": {"q = (0, 0, 3/2)": [33, 33, 58, 74, 78, 78, 78, 78, 89, 89, 97, 108, 108, 113, 113, 114, 121, 122, 130, 130, 130, 130, 140, 155, 156, 156, 160, 160, 167, 167, 173, 186, 208, 263, 263, 275, 295, 295, 297, 306, 306, 323, 386, 402, 402, 537, 537, 546, 696, 696, 699, 828, 828, 832, 832, 832, 841, 1284, 1284, 1298, 1298, 1311, 1342, 1342, 1345, 1346, 1346, 1363, 1402], "q = (1/2, 0, 1/2)": [41, 46, 66, 66, 74, 74, 81, 88, 94, 98, 100, 102, 110, 111, 111, 117, 121, 121, 127, 131, 137, 139, 145, 150, 151, 157, 157, 158, 170, 171, 176, 176, 184, 262, 264, 272, 294, 297, 299, 305, 306, 318, 386, 402, 404, 538, 539, 547, 696, 697, 699, 828, 829, 831, 831, 833, 840, 1280, 1288, 1292, 1298, 1305, 1333, 1336, 1338, 1354, 1357, 1388, 1401], "q = (0, 1/2, 1)": [56, 59, 59, 62, 73, 80, 81, 87, 90, 91, 98, 104, 105, 108, 114, 118, 121, 127, 128, 131, 132, 140, 140, 146, 150, 157, 158, 161, 171, 173, 174, 183, 185, 261, 265, 271, 294, 297, 298, 305, 306, 319, 386, 402, 404, 537, 539, 546, 696, 697, 699, 828, 829, 831, 831, 833, 840, 1282, 1285, 1297, 1301, 1303, 1332, 1335, 1342, 1355, 1363, 1381, 1400]}, "dispersion_cm-1": {"(ζ, 0, 0)": {"ζ = 0": [0, 0, 0, 70, 76, 76, 83, 83, 101, 101, 101, 105, 111, 114, 114, 115, 118, 124, 131, 131, 135, 138, 148, 151, 155, 160, 164, 164, 164, 171, 174, 178, 184, 263, 265, 275, 295, 295, 297, 306, 306, 321, 385, 402, 403, 538, 538, 546, 696, 696, 698, 828, 830, 831, 832, 832, 840, 1281, 1294, 1295, 1301, 1301, 1331, 1340, 1343, 1345, 1345, 1390, 1402], "ζ = 3/4*": [39, 44, 53, 65, 74, 77, 83, 86, 94, 97, 99, 104, 106, 111, 113, 116, 118, 125, 125, 131, 136, 138, 143, 151, 152, 156, 157, 161, 167, 168, 176, 183, 194, 263, 264, 272, 295, 296, 299, 305, 306, 321, 386, 402, 403, 538, 538, 546, 696, 697, 699, 828, 829, 830, 832, 834, 840, 1283, 1287, 1294, 1299, 1311, 1332, 1337, 1344, 1348, 1357, 1376, 1401], "ζ = 3/2": [56, 59, 59, 62, 73, 80, 81, 87, 90, 91, 98, 104, 105, 108, 114, 118, 121, 127, 128, 131, 132, 140, 140, 146, 150, 157, 158, 161, 171, 173, 174, 183, 185, 261, 265, 271, 294, 297, 298, 305, 306, 319, 386, 402, 404, 537, 539, 546, 696, 697, 699, 828, 829, 831, 831, 833, 840, 1282, 1285, 1297, 1301, 1303, 1332, 1335, 1342, 1355, 1363, 1381, 1400]}, "(ζ, ζ, 0)": {"ζ = 0": [0, 0, 0, 70, 76, 76, 83, 83, 101, 101, 101, 105, 111, 114, 114, 115, 118, 124, 131, 131, 135, 138, 148, 151, 155, 160, 164, 164, 164, 171, 174, 178, 184, 263, 265, 275, 295, 295, 297, 306, 306, 321, 385, 402, 403, 538, 538, 546, 696, 696, 698, 828, 830, 831, 832, 832, 840, 1281, 1294, 1295, 1301, 1301, 1331, 1340, 1343, 1345, 1345, 1390, 1402], "ζ = 1/3*": [52, 60, 66, 67, 69, 70, 83, 87, 91, 95, 98, 102, 104, 110, 113, 120, 123, 126, 126, 130, 132, 141, 145, 149, 151, 154, 154, 166, 167, 172, 175, 180, 182, 262, 264, 271, 296, 297, 298, 305, 306, 318, 386, 402, 403, 538, 539, 547, 696, 697, 699, 829, 829, 829, 833, 833, 840, 1283, 1287, 1291, 1301, 1302, 1331, 1338, 1341, 1350, 1370, 1379, 1400], "ζ = 1/2": [56, 59, 59, 62, 73, 80, 81, 87, 90, 91, 98, 104, 105, 108, 114, 118, 121, 127, 128, 131, 132, 140, 140, 146, 150, 157, 158, 161, 171, 173, 174, 183, 185, 261, 265, 271, 294, 297, 298, 305, 306, 319, 386, 402, 404, 537, 539, 546, 696, 697, 699, 828, 829, 831, 831, 833, 840, 1282, 1285, 1297, 1301, 1303, 1332, 1335, 1342, 1355, 1363, 1381, 1400]}, "(0, 0, ζ)": {"ζ = 0": [0, 0, 0, 70, 70, 76, 83, 83, 101, 101, 105, 106, 111, 111, 114, 114, 115, 124, 124, 131, 131, 135, 151, 151, 155, 157, 164, 164, 164, 164, 174, 179, 206, 263, 263, 277, 295, 295, 297, 306, 306, 321, 386, 402, 402, 538, 538, 546, 696, 696, 699, 828, 828, 832, 832, 833, 840, 1281, 1281, 1301, 1301, 1312, 1340, 1343, 1343, 1345, 1345, 1367, 1402], "ζ = 3/4*": [24, 24, 39, 71, 71, 76, 83, 83, 96, 96, 100, 109, 109, 110, 113, 113, 115, 124, 124, 134, 134, 136, 143, 153, 153, 156, 162, 162, 166, 166, 174, 183, 207, 263, 263, 276, 295, 295, 297, 306, 306, 322, 386, 402, 402, 538, 538, 546, 696, 696, 699, 828, 828, 832, 832, 832, 840, 1283, 1283, 1300, 1300, 1311, 1342, 1342, 1342, 1346, 1346, 1365, 1402], "ζ = 3/2": [33, 33, 58, 74, 78, 78, 78, 78, 89, 89, 97, 108, 108, 113, 113, 114, 121, 122, 130, 130, 130, 130, 140, 155, 156, 156, 160, 160, 167, 167, 173, 186, 208, 263, 263, 275, 295, 295, 297, 306, 306, 323, 386, 402, 402, 537, 537, 546, 696, 696, 699, 828, 828, 832, 832, 832, 841, 1284, 1284, 1298, 1298, 1311, 1342, 1342, 1345, 1346, 1346, 1363, 1402]}}, "density_of_states": {"bin_width_cm-1": 100, "percent_of_modes": [15, 32, 9, 6, 3, 4, 4, 0, 9, 0, 0, 0, 5, 11, 1]}, "mean_frequency_cm-1": 470, "mean_frequency_by_element_cm-1": {"K": 113, "Ru": 236, "N": 809, "O": 439}, "debye_temperature_of_the_mean_frequency_K": 902, "widest_gap_cm-1": 439, "branch_groups": [{"branches": 33, "range_cm-1": [0, 208], "kinetic_energy_percent": {"O": 52, "K": 36}}, {"branches": 3, "range_cm-1": [261, 277], "kinetic_energy_percent": {"O": 61, "N": 21, "Ru": 16}}, {"branches": 5, "range_cm-1": [294, 307], "kinetic_energy_percent": {"O": 79, "N": 20}}, {"branches": 1, "range_cm-1": [318, 323], "kinetic_energy_percent": {"O": 75, "N": 23}}, {"branches": 1, "range_cm-1": [385, 386], "kinetic_energy_percent": {"O": 61, "Ru": 21, "N": 18}}, {"branches": 2, "range_cm-1": [402, 404], "kinetic_energy_percent": {"O": 56, "Ru": 27, "N": 16}}, {"branches": 2, "range_cm-1": [537, 539], "kinetic_energy_percent": {"N": 83, "O": 17}}, {"branches": 1, "range_cm-1": [546, 547], "kinetic_energy_percent": {"N": 84, "O": 16}}, {"branches": 3, "range_cm-1": [696, 699], "kinetic_energy_percent": {"N": 83, "O": 12}}, {"branches": 5, "range_cm-1": [828, 834], "kinetic_energy_percent": {"O": 78, "N": 22}}, {"branches": 1, "range_cm-1": [840, 841], "kinetic_energy_percent": {"O": 81, "N": 19}}, {"branches": 5, "range_cm-1": [1280, 1312], "kinetic_energy_percent": {"N": 53, "O": 47}}, {"branches": 6, "range_cm-1": [1329, 1390], "kinetic_energy_percent": {"N": 64, "O": 36}}, {"branches": 1, "range_cm-1": [1400, 1402], "kinetic_energy_percent": {"N": 57, "O": 43}}], "zero_point_energy_meV_per_atom": 87.4, "vibrational_free_energy_meV_per_atom": {"50 K": 87, "100 K": 84, "200 K": 71, "298 K": 51, "600 K": -45, "1000 K": -222}, "vibrational_entropy_J_per_K_mol_atoms": {"50 K": 2.7, "100 K": 8.0, "200 K": 16.8, "298 K": 23.2, "600 K": 36.7, "1000 K": 48.1}, "isochoric_heat_capacity_J_per_K_mol_atoms": {"50 K": 5.2, "100 K": 10.3, "200 K": 14.8, "298 K": 17.2, "600 K": 21.3, "1000 K": 23.3}, "isochoric_specific_heat_at_298_K_J_per_g_K": 0.741, "mean_on_site_force_constant_N_per_m": {"K": 34, "Ru": 509, "N": 717, "O": 352}, "rms_displacement_along_one_axis_at_298_K_Å": {"K": 0.154, "Ru": 0.105, "N": 0.122, "O": 0.158}, "rms_displacement_along_one_axis_at_0_K_Å": {"K": 0.066, "Ru": 0.038, "N": 0.057, "O": 0.075}, "rms_displacement_by_axis_at_298_K_Å": {"K": {"c": 0.147, "perpendicular to c": 0.157}, "Ru": {"c": 0.111, "perpendicular to c": 0.102}, "N": {"c": 0.124, "perpendicular to c": 0.121}, "O": {"c": 0.163, "perpendicular to c": 0.156}}}, "ground_state": {"method": "r²SCAN", "program": "dft", "energy_above_hull_meV_per_atom": 97, "magnetic_order": "none"}, "notes_on_the_results": {"notes": ["The optical frequencies at Γ are without the shift of the longitudinal modes, which takes none above the highest.", "The zone's boundary is listed only where a wave doubles the cell. The softest mode there has 36% of its kinetic energy on O, 31% on K, 18% on Ru and 14% on N, and moves the atoms mostly perpendicular to c. K moves furthest."]}, "run_times": {"this_property": ["r²SCAN single point (23 atoms, 4×4×4 k-mesh): 18 s on 4 vCPUs (AMD EPYC).", "r²SCAN single point, 111 runs: from 10 s (23 atoms, 4×4×4 k-mesh) to 55 s (46 atoms, 32 k-points) on 16 vCPUs, summing to 40 min.", "r²SCAN DFPT permittivity and Born charges with their ground state (23 atoms, 50 k-points, further k-points of its own for the field's response): 20 s on 16 vCPUs (AMD EPYC).", "phonopy, phonon spectrum and thermal properties from given force constants (23 atoms): 10 s on 4 vCPUs (AMD EPYC).", "phonopy, phonon density of states from given force constants (23 atoms): 4 s on 4 vCPUs (AMD EPYC).", "phonopy, phonon dispersion from given force constants (23 atoms): 2 s on 4 vCPUs (AMD EPYC).", "Together these used 11 vCPU-hours."]}}